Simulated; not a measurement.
{"formula": "USbS4", "space_group": "C2/m", "property": "band gap", "method": {"name": "HSE06, without phonons or spin–orbit coupling", "program": "dft", "known_error": "We have no test on such magnets, and in our tests on four magnetic dioxides of actinides HSE06 missed the measured gap by 0.3 eV on average."}, "notes": ["Whether the gap is direct is judged in the zone of the magnetic cell, which is twice as large as the crystal's primitive cell and folds its bands.", "HSE06 with spin–orbit coupling isn't set up here for magnets.", "Spin–orbit coupling, which is left out, splits a partly filled f shell, and may change this gap markedly.", "The remaining notes are on the crystal's structure and ground state.", "A partly filled 5f shell has several states in r²SCAN, and a calculation can end in one that is up to 0.1 eV per atom above the lowest, with another gap and another ranking of the magnetic orders.", "The ground state's moments on uranium are the spins alone, without the orbital moments that spin–orbit coupling brings. The real moments on uranium, and their order, may be quite different, or they may vanish.", "r²SCAN puts the filled 5f levels of uranium too high and the empty ones too low, so the real gap may be much wider than r²SCAN's.", "r²SCAN+rVV10 can choose the wrong magnetic order, or give one to a crystal that really has none."], "values": {"band_gap_eV": 1.51, "gap_type": "indirect", "least_direct_gap_eV": 1.62, "band_gap_with_spin_orbit_eV": null}, "structure": {"cell": {"a": 13.374, "b": 3.976, "c": 6.849, "beta": 120.68}, "sites": [["U", "2a", 0, 0, 0], ["Sb", "2d", 0, 0.5, 0.5], ["S", "4i", 0.1214, 0, 0.8045], ["S", "4i", 0.3786, 0, 0.7211]], "relaxed_in": "r²SCAN+rVV10", "starting_structure": "a calculated one from the Alexandria database"}, "ground_state": {"method": "r²SCAN+rVV10", "program": "dft", "energy_above_hull_meV_per_atom": 74, "band_gap_eV": 0.82, "band_gap_with_spin_orbit_eV": 0.66, "magnetic_order": "antiferromagnetic"}, "run_times": {"this_property": ["HSE06 single point with band energies, 2 runs (12 atoms, 3×3×3 k-mesh, bands at 10 k-points, spin-polarised): 6.5 to 12 min each on 16 vCPUs.", "PBEsol+U single point, 2 runs (12 atoms, 12 k-points, spin-polarised): 11 to 32 s each on 4 vCPUs (AMD EPYC).", "PBEsol+U search for the lowest filling of the orbitals (12 atoms, 12 k-points, spin-polarised, light settings): 16 s on 4 vCPUs (AMD EPYC).", "Together these used 5.1 vCPU-hours."]}}